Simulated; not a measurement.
{"material": "amorphous AlYO₃ on monolayer MoS₂", "family": "amorphous insulators on monolayer channels", "design": {"channel": "MoS2", "host": "Y", "guest": "Al", "share": 0.5, "nitrogen": 0}, "what": "one cell of amorphous AlYO₃", "formula": "Al22Y22O66", "method": "Quenched from the melt with the learned potential PET-MAD, which also gave the vibrations, and relaxed with its cell in r²SCAN (our DFT code). The gap with vibrations is from one snapshot, so its difference from the gap at rest is noisy. A gap is at Γ. It passes over one filled level for every 20 anions, and up to as many empty ones that are spread over fewer than ten atoms. The optical permittivity is from r²SCAN in VASP.", "check_against_measurements": {"summary": "This method failed its check, against 20 barriers for holes by photoemission on MoS₂ and WS₂ of one or more layers. A change of insulator was 1.31 eV off (root mean square), where 0.5 was allowed and predicting no change gives 1.28. The values were 1.0 eV off, and the worst, one each of TiO₂ and ZnO, 2.5 eV. Three changes of channel on silica were 0.95 eV off, against 0.57. Six conduction edges by internal photoemission were from 0.4 eV too low to 1.4 eV too high. These figures are from before hydrogen was tethered to the anions in the melt. The channel's gap, which the barrier for electrons subtracts, is unchecked, as are the density, the permittivity and the bonds.", "properties": {}}, "caveats": ["By our own rule, a cell is partly crystallised if its cations' strongest Bragg peak is over half a perfect crystal's. Glassy ones have 0.15 to 0.4 of it, and some lie between.", "The hybrid's gaps of these glasses can miss those of real films by about 2 eV either way. Silica's is 9.9 eV against a measured 8.9 (Afanas'ev and Stesmans, 2000)."], "quench_ps": 14.1, "partly_crystallised": false, "density_g_cm3": 4.022, "optical_permittivity_zz": 3.217, "gap_ev": {"r2scan": 4.417, "hse06": 5.413, "dielectric_dependent_pbe0": 6.716, "dielectric_dependent_pbe0_with_vibrations": 6.515}, "cations": {"Al": {"anions_around": 4.182, "median_bond_angstrom": 1.78}, "Y": {"anions_around": 6.364, "median_bond_angstrom": 2.305}}, "largest_force_left_ev_angstrom": 0.032, "structure_from_learned_potential": {"lattice_angstrom": [[11.417, 0.0, 0.0], [0.0, 11.417, 0.0], [0.0, 0.0, 11.417]], "sites_fractional": [["O", 0.3454, 0.8821, 0.8226], ["Y", 0.2879, 0.0202, 0.9708], ["O", 0.2236, 0.4323, 0.3999], ["O", 0.6003, 0.8979, 0.4779], ["O", 0.153, 0.1576, 0.9567], ["Y", 0.6869, 0.2766, 0.7347], ["Y", 0.9252, 0.1878, 0.485], ["Y", 0.9817, 0.6863, 0.3151], ["Al", 0.2322, 0.2343, 0.7294], ["O", 0.8887, 0.6413, 0.713], ["Al", 0.5256, 0.2753, 0.9631], ["O", 0.8679, 0.3401, 0.1439], ["O", 0.0098, 0.3678, 0.4883], ["O", 0.704, 0.7232, 0.881], ["O", 0.6498, 0.8104, 0.2133], ["O", 0.871, 0.5325, 0.3502], ["Al", 0.3928, 0.5563, 0.9745], ["O", 0.4993, 0.3292, 0.8081], ["Y", 0.418, 0.8216, 0.4985], ["O", 0.5777, 0.5608, 0.7717], ["Al", 0.2048, 0.5118, 0.7781], ["Al", 0.5179, 0.42, 0.1783], ["Al", 0.0056, 0.1342, 0.9727], ["O", 0.4796, 0.4713, 0.5875], ["O", 0.4526, 0.1808, 0.4011], ["O", 0.3874, 0.3646, 0.2431], ["O", 0.7322, 0.6102, 0.1096], ["Al", 0.6823, 0.9626, 0.2071], ["O", 0.1065, 0.8503, 0.3506], ["O", 0.7194, 0.4401, 0.6291], ["Y", 0.9654, 0.9605, 0.2653], ["Al", 0.9935, 0.0652, 0.7102], ["O", 0.0845, 0.1913, 0.7076], ["O", 0.8716, 0.8192, 0.4006], ["O", 0.9606, 0.7851, 0.1463], ["Y", 0.6694, 0.5405, 0.945], ["O", 0.7029, 0.6361, 0.4999], ["Al", 0.5944, 0.0023, 0.963], ["O", 0.1926, 0.5212, 0.6226], ["O", 0.7168, 0.3516, 0.9256], ["Al", 0.8558, 0.3696, 0.9936], ["O", 0.3818, 0.8695, 0.3171], ["O", 0.2476, 0.7624, 0.6194], ["O", 0.5868, 0.143, 0.8995], ["Y", 0.4635, 0.7875, 0.1546], ["Al", 0.1891, 0.6511, 0.5342], ["Al", 0.962, 0.5535, 0.8167], ["Al", 0.0369, 0.8976, 0.8717], ["O", 0.7965, 0.0308, 0.2819], ["O", 0.5465, 0.7228, 0.6193], ["O", 0.2046, 0.3622, 0.8165], ["Y", 0.4217, 0.1556, 0.2061], ["O", 0.3588, 0.9636, 0.6025], ["Al", 0.2554, 0.8945, 0.6989], ["Y", 0.283, 0.5385, 0.2486], ["O", 0.0373, 0.6549, 0.5051], ["O", 0.4979, 0.4486, 0.015], ["O", 0.573, 0.2742, 0.118], ["Y", 0.1185, 0.6909, 0.0457], ["O", 0.9976, 0.083, 0.1147], ["O", 0.3529, 0.5444, 0.8188], ["O", 0.5862, 0.9276, 0.8276], ["O", 0.2722, 0.6783, 0.4042], ["Y", 0.8785, 0.5149, 0.5516], ["Al", 0.8127, 0.7574, 0.7807], ["O", 0.2611, 0.7354, 0.1688], ["O", 0.9557, 0.0207, 0.5692], ["O", 0.2621, 0.2949, 0.5888], ["O", 0.3843, 0.2166, 0.0127], ["O", 0.4819, 0.5853, 0.2222], ["Y", 0.6841, 0.596, 0.2912], ["O", 0.0353, 0.1457, 0.3324], ["Al", 0.6124, 0.5594, 0.6122], ["Y", 0.7249, 0.2417, 0.231], ["O", 0.5859, 0.0723, 0.2481], ["O", 0.1291, 0.3034, 0.1667], ["Y", 0.5048, 0.7616, 0.8121], ["O", 0.6338, 0.4148, 0.2836], ["O", 0.2624, 0.5243, 0.0448], ["O", 0.9606, 0.0348, 0.8618], ["Y", 0.2327, 0.3223, 0.0089], ["Y", 0.4769, 0.0574, 0.732], ["O", 0.9522, 0.2726, 0.9192], ["O", 0.8694, 0.2017, 0.6957], ["Al", 0.4626, 0.4603, 0.7431], ["O", 0.0984, 0.9263, 0.7269], ["Y", 0.6142, 0.0893, 0.4471], ["O", 0.4707, 0.6855, 0.9848], ["O", 0.7569, 0.2224, 0.4191], ["O", 0.1045, 0.5978, 0.8578], ["O", 0.9212, 0.7991, 0.8838], ["O", 0.595, 0.1551, 0.6255], ["Al", 0.1154, 0.1533, 0.1979], ["Al", 0.9766, 0.2892, 0.7651], ["Y", 0.9631, 0.8323, 0.5577], ["Al", 0.1575, 0.3953, 0.5315], ["O", 0.8823, 0.5141, 0.9407], ["Al", 0.6777, 0.7869, 0.5474], ["O", 0.7853, 0.8326, 0.6494], ["Y", 0.7923, 0.7809, 0.0515], ["O", 0.9781, 0.4327, 0.7218], ["O", 0.0858, 0.5619, 0.2085], ["O", 0.3117, 0.1221, 0.7894], ["Y", 0.4008, 0.3465, 0.45], ["Al", 0.2437, 0.8046, 0.3062], ["O", 0.2464, 0.0776, 0.174], ["O", 0.1444, 0.872, 0.9732], ["Y", 0.005, 0.4004, 0.2735], ["O", 0.7148, 0.9644, 0.0527], ["O", 0.4664, 0.9626, 0.0491]]}, "structure_after_r2scan": {"lattice_angstrom": [[11.864, -0.04, -0.096], [-0.04, 11.07, 0.035], [-0.096, 0.035, 11.336]], "sites_fractional": [["O", 0.3222, 0.869, 0.8514], ["Y", 0.2737, 0.998, 0.9958], ["O", 0.2145, 0.4236, 0.3916], ["O", 0.5952, 0.896, 0.475], ["O", 0.16, 0.15, 0.9373], ["Y", 0.6897, 0.3021, 0.7391], ["Y", 0.9204, 0.1914, 0.4951], ["Y", 0.9912, 0.6914, 0.3163], ["Al", 0.217, 0.2291, 0.7256], ["O", 0.893, 0.6498, 0.7095], ["Al", 0.5033, 0.2686, 0.9714], ["O", 0.8717, 0.3448, 0.1464], ["O", 0.0097, 0.3741, 0.4897], ["O", 0.6999, 0.7172, 0.8749], ["O", 0.6516, 0.7966, 0.2266], ["O", 0.877, 0.5359, 0.3521], ["Al", 0.3887, 0.5562, 0.9687], ["O", 0.4692, 0.3057, 0.8066], ["Y", 0.4181, 0.8211, 0.4987], ["O", 0.5842, 0.5187, 0.7635], ["Al", 0.2119, 0.5187, 0.7707], ["Al", 0.5131, 0.4141, 0.1863], ["Al", 0.017, 0.1409, 0.9686], ["O", 0.4747, 0.4565, 0.5794], ["O", 0.4462, 0.164, 0.4098], ["O", 0.3865, 0.3554, 0.2482], ["O", 0.7375, 0.6018, 0.103], ["Al", 0.6852, 0.9531, 0.2137], ["O", 0.1163, 0.8533, 0.3258], ["O", 0.7205, 0.4414, 0.6068], ["Y", 0.9689, 0.9636, 0.258], ["Al", 0.0227, 0.0526, 0.7159], ["O", 0.0702, 0.2013, 0.7055], ["O", 0.8881, 0.8333, 0.3976], ["O", 0.9517, 0.784, 0.1473], ["Y", 0.6456, 0.5446, 0.9496], ["O", 0.6951, 0.6382, 0.4918], ["Al", 0.5821, 0.003, 0.9763], ["O", 0.2005, 0.5319, 0.6143], ["O", 0.7494, 0.3866, 0.9157], ["Al", 0.8772, 0.3953, 0.9987], ["O", 0.3842, 0.8755, 0.3138], ["O", 0.249, 0.794, 0.6073], ["O", 0.5891, 0.1514, 0.9164], ["Y", 0.4695, 0.7764, 0.1595], ["Al", 0.1889, 0.6719, 0.5331], ["Al", 0.9807, 0.5722, 0.8158], ["Al", 0.032, 0.8916, 0.8784], ["O", 0.8067, 0.0352, 0.2449], ["O", 0.542, 0.7073, 0.6195], ["O", 0.2134, 0.3638, 0.8125], ["Y", 0.4269, 0.1318, 0.2132], ["O", 0.4132, 0.9317, 0.6498], ["Al", 0.2671, 0.9179, 0.7131], ["Y", 0.2805, 0.5334, 0.2453], ["O", 0.0417, 0.6672, 0.5092], ["O", 0.4834, 0.4362, 0.0099], ["O", 0.5613, 0.2665, 0.1231], ["Y", 0.1132, 0.6737, 0.0443], ["O", 0.0162, 0.0884, 0.1113], ["O", 0.3588, 0.5479, 0.8089], ["O", 0.5644, 0.937, 0.8388], ["O", 0.2718, 0.6809, 0.4019], ["Y", 0.8803, 0.5135, 0.5525], ["Al", 0.8046, 0.7552, 0.7789], ["O", 0.2708, 0.733, 0.1599], ["O", 0.9574, 0.0223, 0.5827], ["O", 0.2485, 0.2926, 0.5859], ["O", 0.3756, 0.1939, 0.0094], ["O", 0.4774, 0.5774, 0.2144], ["Y", 0.6992, 0.5926, 0.2906], ["O", 0.0333, 0.1632, 0.3334], ["Al", 0.6067, 0.5482, 0.6025], ["Y", 0.7266, 0.2356, 0.2246], ["O", 0.5957, 0.0661, 0.2619], ["O", 0.1338, 0.3097, 0.1598], ["Y", 0.48, 0.7777, 0.8005], ["O", 0.6358, 0.4121, 0.2791], ["O", 0.2622, 0.522, 0.0362], ["O", 0.9662, 0.0376, 0.8605], ["Y", 0.237, 0.316, 0.0058], ["Y", 0.4768, 0.0917, 0.7507], ["O", 0.961, 0.2826, 0.921], ["O", 0.8545, 0.2428, 0.6828], ["Al", 0.4543, 0.4457, 0.736], ["O", 0.1024, 0.9176, 0.7381], ["Y", 0.611, 0.0933, 0.4609], ["O", 0.4776, 0.6811, 0.9777], ["O", 0.76, 0.2099, 0.4141], ["O", 0.1219, 0.6197, 0.841], ["O", 0.9121, 0.8007, 0.8805], ["O", 0.5973, 0.1662, 0.637], ["Al", 0.1209, 0.1589, 0.206], ["Al", 0.9667, 0.2998, 0.7643], ["Y", 0.9462, 0.8288, 0.5691], ["Al", 0.1537, 0.4023, 0.528], ["O", 0.9437, 0.5362, 0.9616], ["Al", 0.6635, 0.7828, 0.5506], ["O", 0.77, 0.8325, 0.6483], ["Y", 0.7951, 0.7769, 0.0468], ["O", 0.9912, 0.4469, 0.7231], ["O", 0.0915, 0.5629, 0.2116], ["O", 0.28, 0.0875, 0.7381], ["Y", 0.3827, 0.3332, 0.4501], ["Al", 0.2501, 0.8083, 0.2951], ["O", 0.2449, 0.078, 0.185], ["O", 0.1262, 0.8667, 0.9904], ["Y", 0.009, 0.3938, 0.2764], ["O", 0.6972, 0.9484, 0.0551], ["O", 0.4606, 0.9657, 0.0664]]}, "run_times": ["r²SCAN and HSE06 on the channel in our DFT code, 2 runs (3 to 12 atoms): 8 to 30 s each on 16 vCPUs (AMD EPYC, Intel Xeon).", "melt, quench and vibrations of the glass with PET-MAD, 6 runs (110 atoms): 1,494 to 2,301 s each on 4 vCPUs (AMD EPYC).", "r²SCAN relaxation of the glass in our DFT code, 6 runs (110 atoms): 90 to 662 s each on 16 vCPUs (AMD EPYC, Intel Xeon).", "levels of the glass in our DFT code, once with HSE06 and twice with dielectric-dependent PBE0, 6 runs (110 atoms): 173 to 328 s each on 16 vCPUs (AMD EPYC, Intel Xeon).", "melt and quench of the film with PET-MAD, 16 runs (132 atoms): 1,125 to 2,177 s each on 4 vCPUs (AMD EPYC, Intel Xeon).", "relaxation of the sheet on the film with PET-MAD and D3, 16 runs (168 atoms): 234 to 1,370 s each on 4 vCPUs (AMD EPYC, Intel Xeon).", "r²SCAN+rVV10 relaxation of the stack in our DFT code, 16 runs (168 atoms): 54 to 119 s each on 16 vCPUs (AMD EPYC)."]}